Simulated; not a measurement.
{"formula": "Ba4La3YTe8", "space_group": "R-3m", "property": "relaxed structure and formation energy", "method": {"name": "r²SCAN+rVV10", "program": "dft"}, "notes": ["A learned potential took the relaxation's first steps, and DFT finished it. No distortion of lower symmetry was looked for, except any that an order of spins or orbitals brings, so the crystal may be unstable against one.", "The values with spin–orbit coupling rest on a further run, with no atom moved. All the others leave it out.", "The hull is built from a list of measured and predicted phases of these elements, in the same method. Most of those were relaxed by a learned potential and then loosely by DFT, which in a few left the potential's cell as it was.", "In our tests the cohesive energies of 22 transition metals missed by 0.4 eV per atom on average, and a compound carries its elements' errors in proportion.", "The states at the Fermi level are averaged over about 0.1 eV.", "A label such as Ba1 counts that element's sites, in the structure's order.", "The formation energy is relative to bcc Ba, double hcp La, hcp Y (ferromagnetic in r²SCAN+rVV10, unlike the real metal; the moments lower that metal by about 40 meV per Y atom) and trigonal Te.", "Our list of phases has no other structure of this formula, so none was compared."], "structure": {"cell": {"a": 9.325, "c": 23.56}, "sites": [["Ba", "3a", 0, 0, 0], ["Ba", "9e", 0.5, 0, 0], ["La", "9d", 0.5, 0, 0.5], ["Y", "3b", 0, 0, 0.5], ["Te", "6c", 0, 0, 0.2437], ["Te", "18h", 0.1623, 0.8377, 0.5751]], "relaxed_in": "r²SCAN+rVV10", "before_relaxation": {"source": "a calculated one from the Alexandria database", "space_group": "R-3m", "cell": {"a": 9.388, "c": 23.712}, "sites": [["Ba", "3a", 0, 0, 0], ["Ba", "9e", 0.5, 0, 0], ["La", "9d", 0.5, 0, 0.5], ["Y", "3b", 0, 0, 0.5], ["Te", "6c", 0, 0, 0.2429], ["Te", "18h", 0.1626, 0.8374, 0.5745]]}}, "values": {"formation_energy_eV_per_atom": -1.913, "energy_above_hull_meV_per_atom": 32, "cohesive_energy_eV_per_atom": 4.79, "band_gap_eV": 0.0, "states_at_fermi_level_per_eV_per_atom": 0.48, "unenhanced_sommerfeld_coefficient_mJ_per_K2_per_mol_of_atoms": 1.13, "density_g_per_cm3": 5.83, "volume_Å3_per_atom": 36.96, "magnetic_order": "none", "formation_energy_with_spin_orbit_eV_per_atom": -1.906, "band_gap_with_spin_orbit_eV": 0.0, "states_at_fermi_level_with_spin_orbit_per_eV_per_atom": 0.48, "dimensions_of_bonding": 3, "is_polar": false, "nearest_neighbours_Å": {"Y–Te": 3.16, "La–Te": 3.25, "Ba–Te": 3.42}, "neighbours": {"Ba1": "6 Te at 3.50 Å [BaTe₆ octahedron, angles 86 to 94°]", "Ba2": "6 Te at 3.42 Å [BaTe₆ octahedron, angles 83 to 97°]", "La": "6 Te at 3.25 Å [LaTe₆ octahedron, angles 85 to 95°]", "Y": "6 Te at 3.16 Å [YTe₆ octahedron]", "Te1": "3 La at 3.25 Å and 3 Ba at 3.42 Å", "Te2": "1 Y at 3.16 Å, 2 La at 3.25 Å and 3 Ba (2 at 3.42 and 1 at 3.50 Å)"}, "lowest_mixture_of_other_formulas": [{"formula": "BaTe", "space_group": "Fm-3m", "share_of_atoms": 0.5, "formation_energy_eV_per_atom": -2.114, "structure_is_from": "the Materials Project"}, {"formula": "LaTe", "space_group": "Fm-3m", "share_of_atoms": 0.375, "formation_energy_eV_per_atom": -1.842, "structure_is_from": "the Materials Project"}, {"formula": "YTe", "space_group": "P6_3/mmc", "share_of_atoms": 0.125, "formation_energy_eV_per_atom": -1.578, "structure_is_by_analogy": true}], "energy_above_that_mixture_meV_per_atom": 32}, "notes_on_the_results": {"notes": ["Through its 6 Te, Ba1 shares edges with 6 Ba and 6 La, and corners with 6 Y. Through its 6 Te, Ba2 shares edges with 6 Ba, 4 La and 2 Y, and corners with 6 La. Through its 6 Te, La shares edges with 6 Ba, 4 La and 2 Y, and corners with 6 Ba. Through its 6 Te, Y shares edges with 6 Ba and 6 La, and corners with 6 Ba.", "The YTe in the mixture lies 35 meV per atom below a measured form, which is in space group Fm-3m (COD 9008769).", "No lower state came from starting with parallel spins."], "on_the_method": {"known_error": "On compounds with a large volume per atom in our tests, it missed measured formation enthalpies by 0.06 eV per atom and volumes by 1.7% on average. Its competing phases and elements may have used any of our builds. Put on one zero, their energies agreed within 0.13 meV per atom in nine of ten, but about one magnetic run in fifty ended in another state."}}, "run_times": {"relaxation_and_ground_state": ["The learned potential PET-MAD, first guess at the structure, which DFT may not use (16 atoms): 15 s on 4 vCPUs (Intel Xeon).", "r²SCAN+rVV10 single point, 2 runs (16 atoms): 31 s (4×4×4 k-mesh, light settings) and 42 s (16 k-points, spin-polarised) on 4 vCPUs (Intel Xeon).", "r²SCAN+rVV10 single point, 2 runs (16 atoms, 4×4×4 k-mesh, spin-polarised, light settings): 11 to 12 s each on 16 vCPUs.", "r²SCAN+rVV10 relaxation, 2 runs (16 atoms): 15 s (4×4×4 k-mesh, 5 steps) and 21 s (7×7×7 k-mesh, 4 steps) on 16 vCPUs (AMD EPYC).", "r²SCAN+rVV10 single point with band energies (16 atoms, 108 k-points, bands at 60 k-points): 19 s on 16 vCPUs (AMD EPYC).", "r²SCAN+rVV10 single point with density of states (16 atoms, 50 k-points, 400-point k-mesh for the density of states): 17 s on 16 vCPUs (AMD EPYC).", "r²SCAN+rVV10+SOC single point with density of states (16 atoms, 50 k-points, 400-point k-mesh for the density of states): 63 s on 16 vCPUs (AMD EPYC).", "Together these used 48 vCPU-minutes."]}}